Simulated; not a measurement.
{"formula": "AgNbO3", "space_group": "Pbcm", "property": "relaxed structure and ground state", "method": {"name": "PBEsol", "program": "VASP 6.6.1", "in_general": "The crystal is relaxed with density functional theory in VASP, a plane-wave PAW code, using PBEsol, a GGA functional, with spin. DFT starts from a learned potential's guess (PET-MAD or PET-OMat) where that lies near the starting structure, and from the starting structure too where the guess goes far. A few collinear magnetic orders are tried wherever a moment survives, and the relaxation keeps the starting symmetry unless such an order lowers it. All this is at 0 K, for perfectly ordered crystals, without zero-point energy, spin–orbit coupling, a Hubbard U or long-range dispersion forces. VASP gives the energies, forces and stresses, and our own optimiser moves the atoms and the cell, with the stress corrected for the finite cutoff."}, "structure": {"cell": {"a": 5.524, "b": 5.605, "c": 15.513}, "sites": [["Ag", "4c", 0.2419, 0.25, 0], ["Ag", "4d", 0.2364, 0.2206, 0.25], ["Nb", "8e", 0.2565, 0.7208, 0.125], ["O", "4c", 0.8167, 0.25, 0], ["O", "4d", 0.3131, 0.775, 0.25], ["O", "8e", 0.0443, 0.0376, 0.6418], ["O", "8e", 0.4562, 0.0444, 0.1082]], "relaxed_in": "PBEsol", "starting_structure": "a measured one from the Crystallography Open Database", "before_relaxation": {"space_group": "Pbcm", "cell": {"a": 5.546, "b": 5.603, "c": 15.636}, "sites": [["Ag", "4c", 0.2445, 0.25, 0], ["Ag", "4d", 0.2423, 0.2274, 0.25], ["Nb", "8e", 0.2548, 0.7234, 0.125], ["O", "4c", 0.8043, 0.25, 0], ["O", "4d", 0.3022, 0.7664, 0.25], ["O", "8e", 0.0334, 0.0273, 0.6387], ["O", "8e", 0.4662, 0.0364, 0.1113]]}}, "values": {"volume_Å3_per_atom": 12.01, "density_g_per_cm3": 6.88, "formation_energy_eV_per_atom": -1.887, "band_gap_eV": 1.57, "least_direct_gap_eV": 1.61, "magnetic_order": "none"}, "measured": ["Measured at 292 K: a = 5.546 Å, b = 5.603 Å and c = 15.636 Å (Fábry et al., Acta Crystallographica C, 2000; COD 1100916). The relaxed volume is 1.1% smaller. In the measured cell, the relaxed fractional coordinates put every atom within 0.10 Å of its measured place."], "notes_on_the_results": {"notes": ["Relaxed AgNbO₃: space group Pbcm, 40 atoms in the primitive cell, 12.01 Å³ per atom, 6.88 g/cm³", "Neighbours: Ag1 has 9 O (3 at 2.35 to 2.36 and 6 at 2.73 to 2.88 Å) [3 more O at 3.15 to 3.17 Å]. Ag2 has 8 O at 2.40 to 2.71 Å [2 more O at 3.05 to 3.14 Å]. Nb has 6 O at 1.88 to 2.16 Å [NbO₆ octahedron, uneven bonds, angles 83 to 98°]. O1 has 2 Nb at 1.99 Å (157° apart) and 3 Ag (1 at 2.35 and 2 at 2.82 Å). O2 has 2 Nb at 1.99 Å (155° apart) and 2 Ag at 2.51 and 2.53 Å. O3 and O4 have 2 Nb (1 at 1.88 to 1.89 and 1 at 2.14 to 2.16 Å) and 3 Ag (1 at 2.36 to 2.40 and 2 at 2.70 to 2.88 Å). The shortest Ag–Nb distance is 3.28 Å, Ag–Ag 3.83 Å and Nb–Nb 3.88 Å.", "Formation energy: −1.887 eV per atom, from fcc Ag (space group Fm-3m), bcc Nb (space group Im-3m) and O₂ molecules.", "Magnetism: no moments survive from a start with parallel spins.", "Band gap (PBEsol): 1.57 eV, indirect, from a point near k = (0.45, 0.15, 0) to a point near k = (0.5, 0.48, 0). The least direct gap is 1.61 eV, at a point near k = (0.5, 0.46, 0). Here k is in the reciprocal axes of the conventional cell."]}, "run_times": {"this_calculation": ["The learned potential PET-MAD, first guess at the structure, which DFT may not use (40 atoms): 9 s on 4 vCPUs (AMD EPYC).", "VASP, PBEsol single point, 2 runs (40 atoms): 7.8 min (12 k-points, spin-polarised, light settings) and 8.1 min (50 k-points) on 32 vCPUs.", "The learned potential PET-OMat, finite-difference Hessian to precondition DFT's relaxation (40 atoms): 12 s on 4 vCPUs (AMD EPYC).", "VASP, PBEsol relaxation (40 atoms, 12 k-points, 5 steps): 18 min on 32 vCPUs (AMD EPYC).", "VASP, PBEsol single point with band energies (40 atoms, 18 k-points, bands at 129 k-points): 35 min on 32 vCPUs (AMD EPYC).", "Together these used 37 vCPU-hours."]}}